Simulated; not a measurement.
{"formula": "Ba2(BO3)Br", "space_group": "P-3m1", "property": "point defect", "of": {"defect": "Be on B's site"}, "method": {"name": "DD-RSH-CAM supercell at one k-point, with the atoms held where r²SCAN left them after a search in PBEsol, and corrected for its size", "program": "VASP 6.6.1, with our DFT code for the band gap and the permittivities, and pydefect 0.10.1 for the correction", "known_error": "Four deep acceptors' levels were 0.4 to 1.2 eV deeper than measured."}, "notes": ["Charges from +1 to −1 were calculated, in a supercell of 56 atoms whose images lie 11.1 Å apart. There, at one mean-value k-point, away from Γ, VASP relaxed eight defect structures with PBEsol, and then, with r²SCAN, the best at each charge that the defect held. A relaxation stops, often at its first step in the second functional, once it is predicted to gain under 4 meV more in the first or 8 meV in the second, and that gain is counted. One that runs out of steps may have up to 50 meV left. The size correction (after Kumagai and Oba) uses a static permittivity of 7.5 to 9.5 by axis.", "VASP then ran DD-RSH-CAM on four of the defect's structures and on the perfect cell, with the atoms held. Those are the states that were stable in r²SCAN or might become so, and the hybrid hasn't tested any other charge. The valence-band top is the perfect cell's highest level, moved by r²SCAN's step from its k-point to the true top, and the gap of 6.9 eV is DD-RSH-CAM's by our DFT code. DD-RSH-CAM's share of exact exchange falls from 100% at short range to 32% at long range, which is the inverse of the crystal's electronic permittivity, and is half way between at 0.4 Å.", "This Be has no valence electron left to give once the defect's charge is −1, so at +1 the further holes are on the host's atoms. Only the nearest neighbours are listed, so longer bonds may be left out.", "The remaining notes are on the crystal's structure and ground state.", "The gap in r²SCAN is typically 20 to 30% too narrow, by our tests."], "caution": "Some of these results are doubtful; see the notes after them.", "structure": {"cell": {"a": 5.527, "c": 11.089}, "sites": [["Ba", "2d", "1/3", "2/3", 0.0733], ["Ba", "2d", "1/3", "2/3", 0.7019], ["B", "2c", 0, 0, 0.1322], ["O", "6i", 0.1449, 0.8551, 0.8681], ["Br", "2d", "1/3", "2/3", 0.3874]], "relaxed_in": "r²SCAN", "starting_structure": "a calculated one from the Open Quantum Materials Database"}, "values": {"host_band_gap_eV": 6.88, "stable_charges": [1, 0, -1], "further_charges_may_be_stable": true, "transition_levels": [{"charges": "+1/0", "above_valence_band_eV": 1.99, "below_conduction_band_eV": 4.89}, {"charges": "0/-1", "above_valence_band_eV": 2.47, "below_conduction_band_eV": 4.41}]}, "ground_state": {"method": "r²SCAN", "program": "our DFT code", "energy_above_hull_meV_per_atom": 0, "magnetic_order": "none"}, "notes_on_the_results": {"notes": ["As the Fermi level rises through the gap, the defect's charge goes from +1 to 0, then −1. (+1/0) lies 1.99 eV above the valence-band top and 4.89 eV below the conduction-band bottom. (0/−1) lies 2.47 eV above the valence-band top and 4.41 eV below the conduction-band bottom.", "Counting from the valence-band top, the study from r²SCAN's energies, in HSE06's gap of 4.9 eV, has (0/−1) at 1.36 eV. That puts (0/−1) 3.53 eV below HSE06's conduction-band bottom. That study's energy at a charge of 0 isn't plain r²SCAN's, whose self-interaction tends to spread a carrier. The trapped hole's energy is taken from its orbital, as calculated in the same structure without that carrier.", "At a charge of −1, it has 3 O at 1.54 Å, where B had 3 O at 1.39 Å. At a charge of 0, with one unpaired electron and 93% of the atoms' spin on two O, it has 3 O at 1.48 to 1.53 Å, where B had 3 O at 1.39 Å. At a charge of +1, it has 3 O at 1.41 to 1.54 Å, where B had 3 O at 1.39 Å, and lies 0.3 Å off the site, and two O have formed a bond of 1.55 Å.", "At a charge of +1, DD-RSH-CAM leaves a force of 0.9 eV/Å, net of any in the perfect cell, on an atom, so that state might gain up to some tenths of an eV by relaxing. With self-interaction taken out, the study in r²SCAN traps a hole 1.36 eV from the valence-band top, at a charge of 0. Methods can differ by half an eV or more on such a carrier, even on one structure.", "No starting structure put a second hole into the first one's distortion, so a state with two may lie lower than any here, which would deepen its level or add one.", "In the study in r²SCAN, the last hole at a charge of +1 is bound hardly more deeply, if at all, than one that traps itself in the perfect crystal, which gains 0.50 eV with its self-interaction avoided. So it may belong or pass to the host, and that charge may not be stable. In our tests on nine oxides of Zn, Cd or main-group metals, DD-RSH-CAM's gap was always wider than the measured one, by 0.7 eV on average. So this gap may be too wide, and levels may lie nearer one edge or both than is given."]}, "run_times": {"this_property": ["Our DFT code, r²SCAN DFPT permittivity and Born charges with their ground state (14 atoms, 36 k-points, further k-points of its own for the field's response): 12 s on 16 vCPUs (AMD EPYC).", "Our DFT code, RPA@r²SCAN dielectric matrix at one q-point with its ground state (14 atoms, 4 k-points, 1,224 empty bands, 150 eV screening cutoff): 26 s on 16 vCPUs (Intel Xeon).", "Our DFT code, DD-RSH-CAM single point (14 atoms, 36 k-points): 50 s on 16 vCPUs (Intel Xeon).", "Our DFT code, DD-RSH-CAM's screened stand-in single point with band energies (14 atoms, 36 k-points, bands at 1 k-point): 41 s on 16 vCPUs (Intel Xeon).", "Our DFT code, r²SCAN single point (14 atoms, 36 k-points): 6 s on 4 vCPUs (Intel Xeon).", "Our DFT code, HSE06 single point with band energies (14 atoms, 36 k-points, bands at 1 k-point): 27 s on 16 vCPUs (Intel Xeon).", "Our DFT code, r²SCAN single point with band energies (14 atoms, 81 k-points, bands at 4 k-points): 6 s on 4 vCPUs (Intel Xeon).", "Our DFT code, r²SCAN DFPT Γ-point phonons, permittivity and Born charges with their ground state (14 atoms, 36 k-points, further k-points of its own for the field's response): 22 s on 16 vCPUs (AMD EPYC).", "pydefect, finite-size charge corrections, 13 runs: 1 to 4 s each on 4 vCPUs, summing to 35 s.", "Its runs, timed or not, include those on the perfect crystal, and the semilocal search for the defect's structures."]}}